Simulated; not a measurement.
{"layers_of": "SiH", "formula": "SiH", "series": "Only the coverage changes.", "face": "Rh(111)", "about": "Part of a network of reactions for the thermal atomic layer deposition of Rh on itself. The slab was cut from the crystal at rev-vdW-DF2's lattice (a = 3.811 Å), and is 6.6 Å thick, with its lowest 50% of atoms held. In rev-vdW-DF2's tests of this slab with Cl, CO and an adatom, a finer k-mesh than the energies' moved an energy of adsorption by up to 0.01 eV (0.6%), a wider cell (where the site was the same) by 0.04 eV (2.1%), and more held layers by 0.06 eV (3.0%), where the percentages are of those energies' mean size. The clean slab has no moment in rev-vdW-DF2, but r²SCAN+rVV10 has a magnetic state that is 3 meV an atom lower, which isn't used.", "method": "Plane-wave PAW DFT in our DFT code. rev-vdW-DF2 made the structures and vibrations, from starts that learned potentials proposed, and r²SCAN+rVV10, optB88-vdW and RPBE are single points on those structures. optB88-vdW is close kin to rev-vdW-DF2, so their agreement shows little. RPBE has no dispersion, so it binds large fragments too weakly, to the slab and to each other. A star marks what is adsorbed. Energies are electronic, with no zero-point energy unless they say so. PET-MAD ran with D3 dispersion. The slab is Rh64, with its lowest 32 atoms held, in a cell of 1.01 nm² by 25 Å, with a dipole correction. Its k-mesh is 2×2 shifted for structures and 3×3 shifted for energies, which are extrapolated from a Gaussian smearing of 0.2 eV. Each energy had a search for lower electronic states. rev-vdW-DF2's also tested for a magnet, and the other methods have spin only where it found one. Each layer is the lowest that was found with every copy whole and touching the slab, and with no atom of the slab over about 1.8 Å from its site. It has to repeat with the cell, so an order that doesn't fit is missed. Copies may not come within bonding distance, of about 1.25 single bonds, except by metal, Si or B atoms, or as bare P. Nothing here tests a layer against breaking up, or against a compound of the film.", "known_errors": ["Against 9 binding energies of H, O and small molecules on Ru, Rh and Ir, derived from measurements, the mean absolute error was 0.33 eV (29% of the mean size) in rev-vdW-DF2, 0.49 (43%) in r²SCAN+rVV10, 0.33 (29%) in optB88-vdW and 0.29 (25%) in RPBE. In rev-vdW-DF2, all of them were too strong. RPBE's error is mostly that of NH₃ and two alkanes, which it binds too weakly or not at all. In rev-vdW-DF2, 7 differences between them of over 0.2 eV (0.61 on average) were 25% off, and 100% had the right sign. So rev-vdW-DF2 missed our pass mark (0.2 eV and 25%, with differences under 50% off and 85% right in sign). Trends between faces are barely tested. No measured case had a halogen, a precursor or a large ligand, or was on Mo or a compound.", "Against the 7 densest layers seen in vacuum on Ru and Rh, the mean absolute error was 0.10 of a layer (17% of the mean size) in rev-vdW-DF2, 0.14 (23%) in r²SCAN+rVV10, 0.10 (17%) in optB88-vdW and 0.08 (14%) in RPBE. Ours end where one more molecule binds by under 30 kT, partly at assumed temperatures, and Cl's and Br's were 56% and 31% too dense in rev-vdW-DF2, though slow sticking may limit the measured ones. Against 2 measured falls of binding with coverage on Ru, the mean absolute error was 0.18 eV (41% of the mean size) in rev-vdW-DF2, 0.15 (34%) in r²SCAN+rVV10, 0.18 (40%) in optB88-vdW and 0.07 (16%) in RPBE. So rev-vdW-DF2 met our pass mark (20% in the layers, and 0.2 eV and 50% in the falls). No measured case was of a large ligand, or on Mo or a compound.", "For 42 random fragments and faces, a search twice as long from another seed differed by 0.010 eV a copy on average over 216 counts (4% of their mean change with coverage), and 0.24 at worst, where no atom of the slab had moved by over 0.8 Å. Where one had, it was 0.037 eV a copy on average over 69 counts (11% of their mean change with coverage), and 0.23 at worst.", "In 54 random cases with no spin in the narrower cells, VASP's r²SCAN+rVV10 gave the changes in a copy's mean energy with coverage within 0.011 eV of this program's on average (2.4% of their mean size), and 0.05 eV at worst."], "search": "At each count the learned potential PET-MAD began 64 to 96 relaxations, of ordered and random arrangements and of changes to the lowest. Another learned potential also ranked the lowest, with short anneals. DFT relaxed up to 4 of each count, and a lower one may exist.", "reaction": "SiH4(g) → SiH* + 1.5 H2(g)", "how_to_read": "A further copy's energy is the mean for those added since the row before. Structures have z from the clean slab's highest atom. Distances between copies leave out H. Only the last listed copy vibrates, with everything else still, and it needn't be a typical one.", "clean_face_in_rev-vdW-DF2": {"sides_Å": [[10.78, 0.0], [-5.39, 9.34]], "repeats_of_its_smallest_cell": 16, "work_function_eV": 5.43, "highest_atoms_Å": "Rh -0.01 0.00 -2.17; Rh -1.35 2.34 -2.17; Rh -2.70 4.67 -2.17; Rh -4.05 7.00 -2.17; Rh 2.69 0.00 -2.17; Rh 1.34 2.34 -2.17; Rh -0.01 4.67 -2.17; Rh -1.35 7.01 -2.17; Rh 5.38 0.00 -2.17; Rh 4.04 2.34 -2.17; Rh 2.69 4.67 -2.17; Rh 1.34 7.01 -2.17; Rh 8.08 0.00 -2.17; Rh 6.73 2.34 -2.17; Rh 5.38 4.67 -2.17; Rh 4.04 7.01 -2.17; Rh -0.01 1.56 0.00; Rh -1.35 3.89 0.00; Rh -2.70 6.23 0.00; Rh -4.05 8.56 0.00; Rh 2.69 1.56 0.00; Rh 1.34 3.89 0.00; Rh -0.01 6.23 0.00; Rh -1.36 8.56 0.00; Rh 5.38 1.56 0.00; Rh 4.04 3.89 0.00; Rh 2.69 6.23 0.00; Rh 1.34 8.56 0.00; Rh 8.08 1.56 0.00; Rh 6.73 3.89 0.00; Rh 5.38 6.23 0.00; Rh 4.03 8.56 0.00"}, "layers": [{"copies": 1, "per_nm²": 1.0, "each_further_copy_eV": {"rev-vdW-DF2": -1.85, "r²SCAN+rVV10": -2.01, "optB88-vdW": -1.73, "RPBE": -1.4, "range": "0.61 eV, 35% of their mean size (0.28 eV without RPBE)", "signs": "agree"}, "in_rev-vdW-DF2": {"copies_by_their_bonds": {"Si to 3 Rh": 1}, "bonds_to_the_slab_Å": {"Si–Rh": "2.30"}, "mean_bader_charge_e": 0.89, "work_function_eV": 5.24, "largest_move_of_a_slab_atom_Å": 0.1, "the_last_copy's_wavenumbers_cm-1": "211 215 381 466 469 2091", "structure_Å": "Si -4.04 7.00 1.68; H -4.04 7.00 3.19"}}, {"copies": 4, "per_nm²": 4.0, "each_further_copy_eV": {"rev-vdW-DF2": -1.89, "r²SCAN+rVV10": -2.08, "optB88-vdW": -1.76, "RPBE": -1.44, "range": "0.64 eV, 36% of their mean size (0.32 eV without RPBE)", "signs": "agree"}, "mean_of_all_copies_eV": {"rev-vdW-DF2": -1.88, "r²SCAN+rVV10": -2.06, "optB88-vdW": -1.75, "RPBE": -1.43}, "in_rev-vdW-DF2": {"copies_by_their_bonds": {"Si to 3 Rh": 4}, "bonds_to_the_slab_Å": {"Si–Rh": "2.27 to 2.34"}, "to_the_nearest_other_copy_Å": "2.94 to 3.34", "mean_bader_charge_e": 0.87, "work_function_eV": 4.73, "largest_move_of_a_slab_atom_Å": 0.19, "the_last_copy's_wavenumbers_cm-1": "201 236 390 475 517 2083", "structure_Å": "Si 0.07 4.49 1.74; H 0.07 4.40 3.24; Si -1.46 6.99 1.77; H -1.54 6.98 3.27; Si 3.96 0.87 1.79; H 3.93 0.87 3.30; Si 6.92 2.42 1.72; H 6.97 2.45 3.22"}}, {"copies": 6, "per_nm²": 6.0, "each_further_copy_eV": {"rev-vdW-DF2": -1.9, "r²SCAN+rVV10": -2.07, "optB88-vdW": -1.76, "RPBE": -1.39, "range": "0.68 eV, 38% of their mean size (0.31 eV without RPBE)", "signs": "agree"}, "mean_of_all_copies_eV": {"rev-vdW-DF2": -1.89, "r²SCAN+rVV10": -2.07, "optB88-vdW": -1.75, "RPBE": -1.42}, "in_rev-vdW-DF2": {"copies_by_their_bonds": {"Si to 3 Rh": 6}, "bonds_to_the_slab_Å": {"Si–Rh": "2.27 to 2.31"}, "to_the_nearest_other_copy_Å": "3.20 to 3.29", "mean_bader_charge_e": 0.86, "work_function_eV": 4.46, "largest_move_of_a_slab_atom_Å": 0.16, "the_last_copy's_wavenumbers_cm-1": "220 228 397 499 530 2081", "structure_Å": "Si 4.01 0.68 1.80; H 3.99 0.65 3.31; Si 1.32 2.45 1.77; H 1.30 2.47 3.27; Si 6.74 2.45 1.78; H 6.76 2.50 3.29; Si -4.17 6.99 1.75; H -4.20 6.99 3.25; Si -1.25 5.48 1.77; H -1.24 5.47 3.27; Si 9.44 0.68 1.79; H 9.47 0.68 3.30"}}, {"copies": 8, "per_nm²": 7.9, "each_further_copy_eV": {"rev-vdW-DF2": -1.74, "r²SCAN+rVV10": -1.92, "optB88-vdW": -1.58, "RPBE": -1.22, "range": "0.70 eV, 43% of their mean size (0.34 eV without RPBE)", "signs": "agree"}, "mean_of_all_copies_eV": {"rev-vdW-DF2": -1.85, "r²SCAN+rVV10": -2.03, "optB88-vdW": -1.71, "RPBE": -1.37}, "in_rev-vdW-DF2": {"copies_by_their_bonds": {"Si to 3 Rh": 8}, "bonds_to_the_slab_Å": {"Si–Rh": "2.26 to 2.37"}, "to_the_nearest_other_copy_Å": "2.92 to 3.25", "contacts_of_bonding_length_between_copies": {"Si–Si": 1}, "mean_bader_charge_e": 0.84, "work_function_eV": 4.28, "largest_move_of_a_slab_atom_Å": 0.21, "the_last_copy's_wavenumbers_cm-1": "220 231 395 495 529 2069", "structure_Å": "Si 4.03 0.68 1.81; H 4.02 0.65 3.31; Si 5.15 4.70 1.78; H 5.08 4.67 3.28; Si 1.35 2.45 1.78; H 1.33 2.49 3.29; Si 6.79 2.26 1.83; H 6.80 2.19 3.33; Si 1.46 7.03 1.77; H 1.49 7.04 3.27; Si -4.03 7.14 1.78; H -4.00 7.17 3.28; Si -1.35 5.38 1.81; H -1.36 5.36 3.31; Si 9.46 0.69 1.79; H 9.44 0.68 3.30"}}, {"copies": 10, "per_nm²": 9.9, "each_further_copy_eV": {"rev-vdW-DF2": -1.2, "r²SCAN+rVV10": -1.38, "optB88-vdW": -0.98, "RPBE": -0.73, "range": "0.65 eV, 61% of their mean size (0.40 eV without RPBE)", "signs": "agree"}, "mean_of_all_copies_eV": {"rev-vdW-DF2": -1.72, "r²SCAN+rVV10": -1.9, "optB88-vdW": -1.56, "RPBE": -1.24}, "in_rev-vdW-DF2": {"copies_by_their_bonds": {"Si to 3 Rh": 10}, "bonds_to_the_slab_Å": {"Si–Rh": "2.25 to 2.38"}, "to_the_nearest_other_copy_Å": "2.79 to 3.01", "contacts_of_bonding_length_between_copies": {"Si–Si": 5}, "mean_bader_charge_e": 0.81, "work_function_eV": 4.11, "largest_move_of_a_slab_atom_Å": 0.46, "the_last_copy's_wavenumbers_cm-1": "224 290 375 511 545 2058", "structure_Å": "Si 4.05 1.07 1.87; H 4.04 1.24 3.36; Si 5.50 4.71 1.85; H 5.58 4.75 3.36; Si 1.28 2.25 1.79; H 1.25 2.18 3.29; Si 6.81 2.24 1.79; H 6.83 2.18 3.29; Si 0.36 7.70 1.86; H 0.51 7.68 3.36; Si -3.07 7.68 1.85; H -3.22 7.65 3.34; Si -1.36 5.24 1.80; H -1.38 5.20 3.31; Si 9.44 0.79 1.77; H 9.43 0.80 3.27; Si 4.04 7.16 1.81; H 4.04 7.26 3.31; Si 2.58 4.71 1.85; H 2.50 4.75 3.35"}}, {"copies": 12, "per_nm²": 11.9, "mean_of_all_copies_eV": {"rev-vdW-DF2": -1.52, "r²SCAN+rVV10": -1.69, "optB88-vdW": -1.35, "RPBE": -1.07}, "in_rev-vdW-DF2": {"copies_by_their_bonds": {"Si to 3 Rh": 6, "Si to 4 Rh": 6}, "bonds_to_the_slab_Å": {"Si–Rh": "2.29 to 2.88"}, "to_the_nearest_other_copy_Å": "2.52 to 2.83", "contacts_of_bonding_length_between_copies": {"Si–Si": 11}, "mean_bader_charge_e": 0.71, "work_function_eV": 4.22, "largest_move_of_a_slab_atom_Å": 1.37, "the_last_copy_is_bonded": "Si to 3 Rh", "the_last_copy's_wavenumbers_cm-1": "268 283 377 542 553 2074", "structure_Å": "Si 3.95 0.88 1.89; H 3.91 0.92 3.39; Si -1.49 2.25 1.84; H -1.48 2.25 3.35; Si -3.23 7.47 1.90; H -2.82 7.71 3.33; Si -3.07 4.91 1.85; H -2.73 4.74 3.31; Si 3.01 4.85 1.84; H 2.77 4.71 3.31; Si 5.39 3.92 1.95; H 5.37 3.29 3.32; Si 0.04 7.65 1.89; H 0.05 7.59 3.39; Si 1.45 10.17 1.87; H 1.50 10.20 3.37; Si 3.39 7.37 1.94; H 2.84 7.67 3.31; Si 1.47 2.24 1.85; H 1.45 2.26 3.35; Si 5.41 8.88 1.86; H 5.44 9.26 3.31; Si -0.02 4.82 1.85; H -0.01 4.80 3.35"}}, {"copies": 13, "per_nm²": 12.9, "mean_of_all_copies_eV": {"rev-vdW-DF2": -1.39, "r²SCAN+rVV10": -1.54, "optB88-vdW": -1.22, "RPBE": -0.92}, "in_rev-vdW-DF2": {"copies_by_their_bonds": {"Si to 3 Rh": 9, "Si to 2 Rh": 3, "no bond to the slab": 1}, "bonds_to_the_slab_Å": {"Si–Rh": "2.27 to 2.39"}, "to_the_nearest_other_copy_Å": "2.38 to 2.87", "contacts_of_bonding_length_between_copies": {"Si–Si": 21}, "mean_bader_charge_e": 0.62, "work_function_eV": 4.29, "largest_move_of_a_slab_atom_Å": 0.23, "the_last_copy_is_bonded": "Si to 3 Rh", "the_last_copy's_wavenumbers_cm-1": "276 279 377 543 559 2084", "structure_Å": "Si 3.86 7.11 1.87; H 4.08 6.98 3.36; Si 6.73 2.11 1.87; H 6.74 2.37 3.36; Si 2.74 3.14 1.83; H 2.85 3.20 3.32; Si -5.55 4.57 1.82; H -5.53 4.58 3.32; Si -4.04 7.19 1.82; H -4.04 7.16 3.32; Si 1.35 6.37 2.09; H 1.35 5.39 3.23; Si 4.86 0.31 2.08; H 4.00 0.81 3.22; Si 8.63 0.31 2.09; H 9.49 0.81 3.23; Si -0.05 3.14 1.82; H -0.16 3.21 3.32; Si 1.35 8.55 3.05; H 1.35 8.55 4.57; Si -1.16 7.11 1.87; H -1.38 6.98 3.36; Si 1.35 0.72 1.83; H 1.35 0.60 3.32; Si -2.53 4.57 1.82; H -2.55 4.58 3.32"}}, {"copies": 14, "per_nm²": 13.9, "each_further_copy_eV": {"rev-vdW-DF2": 1.75, "r²SCAN+rVV10": 1.45, "optB88-vdW": 2.37, "RPBE": 2.07, "range": "0.92 eV, 48% of their mean size (0.92 eV without RPBE)", "signs": "agree"}, "mean_of_all_copies_eV": {"rev-vdW-DF2": -1.17, "r²SCAN+rVV10": -1.32, "optB88-vdW": -0.97, "RPBE": -0.71}, "in_rev-vdW-DF2": {"copies_by_their_bonds": {"Si to 3 Rh": 14}, "bonds_to_the_slab_Å": {"Si–Rh": "2.31 to 2.42"}, "to_the_nearest_other_copy_Å": "2.35 to 2.71", "contacts_of_bonding_length_between_copies": {"Si–Si": 30}, "mean_bader_charge_e": 0.54, "work_function_eV": 4.3, "largest_move_of_a_slab_atom_Å": 0.29, "the_last_copy's_wavenumbers_cm-1": "280 282 338 522 538 2111", "structure_Å": "Si 3.90 2.22 1.94; H 4.03 2.64 3.38; Si 9.57 2.19 1.93; H 9.46 2.54 3.39; Si -2.66 9.52 1.94; H -2.96 9.19 3.38; Si -2.84 4.75 1.96; H -2.52 4.57 3.41; Si 5.42 4.85 1.94; H 5.12 4.53 3.38; Si 6.78 2.31 1.83; H 6.74 2.33 3.33; Si 1.49 6.86 1.93; H 1.37 7.21 3.39; Si 2.89 9.29 1.94; H 2.53 9.21 3.39; Si 5.28 9.40 1.93; H 5.63 9.19 3.38; Si 2.58 4.73 1.93; H 2.94 4.53 3.38; Si 0.19 4.62 1.93; H -0.17 4.54 3.39; Si -4.18 6.88 1.94; H -4.05 7.31 3.38; Si 5.24 0.08 1.96; H 5.57 -0.10 3.41; Si -1.31 6.98 1.83; H -1.34 7.00 3.33"}}, {"copies": 16, "per_nm²": 15.9, "each_further_copy_eV": {"rev-vdW-DF2": 0.87, "r²SCAN+rVV10": 0.84, "optB88-vdW": 1.23, "RPBE": 1.28, "range": "0.44 eV, 42% of their mean size (0.39 eV without RPBE)", "signs": "agree"}, "mean_of_all_copies_eV": {"rev-vdW-DF2": -0.91, "r²SCAN+rVV10": -1.05, "optB88-vdW": -0.69, "RPBE": -0.46}, "in_rev-vdW-DF2": {"copies_by_their_bonds": {"Si to 3 Rh": 16}, "bonds_to_the_slab_Å": {"Si–Rh": "2.35 to 2.43"}, "to_the_nearest_other_copy_Å": "2.43 to 2.64", "contacts_of_bonding_length_between_copies": {"Si–Si": 44}, "mean_bader_charge_e": 0.48, "work_function_eV": 4.27, "largest_move_of_a_slab_atom_Å": 0.32, "the_last_copy's_wavenumbers_cm-1": "271 287 306 468 640 2039", "structure_Å": "Si 3.93 2.40 1.99; H 4.24 2.22 3.45; Si 9.32 2.40 1.99; H 9.63 2.22 3.45; Si -2.66 9.31 1.86; H -2.77 9.38 3.35; Si -2.71 4.53 1.99; H -2.64 4.92 3.44; Si 5.43 4.65 1.86; H 5.32 4.71 3.35; Si 6.85 2.42 1.99; H 6.55 2.16 3.44; Si 1.24 7.07 1.99; H 1.54 6.89 3.45; Si 2.74 9.31 1.86; H 2.62 9.38 3.36; Si 4.15 7.09 1.99; H 3.86 6.82 3.44; Si 1.46 2.42 1.99; H 1.16 2.16 3.44; Si 5.37 9.20 1.99; H 5.46 9.59 3.44; Si 2.68 4.53 1.99; H 2.76 4.92 3.44; Si 0.04 4.65 1.86; H -0.08 4.71 3.36; Si -4.15 7.07 1.99; H -3.85 6.89 3.45; Si 5.37 -0.14 1.99; H 5.45 0.25 3.45; Si -1.23 7.09 1.99; H -1.54 6.83 3.44"}}], "denser_layers": "With 17 copies PET-MAD's relaxations left no such layer: a copy rose out of contact with the slab (27 starts); a copy broke up (5 starts). DFT didn't try that count. So the last row is where the search ended, and a real layer may saturate before or after it.", "unevenness": "In rev-vdW-DF2 these counts lie above patches of a thinner and a denser layer: 14 (0.59 eV a cell). Either the copies gather into islands, or the denser layer rebuilds the face, or the cell or the search missed a lower arrangement.", "whether_the_methods_agree_on_further_copies": {"margin_eV": 0.05, "on_each_member's_sign": {"agree": 7, "disagree": 0}, "on_each_pair's_order": {"agree": 18, "disagree": 0, "too_close_to_tell": 3}}, "doubts": ["Some of these results are doubtful; see the notes after them."], "notes_on_the_results": {"doubts": ["With 12 in the cell, atoms of the slab move by up to 1.4 Å, which the listed structures don't show. So those energies include a lifting of atoms or a rebuilding of the face, which wasn't searched for itself. They can lie several eV a cell above the lowest, so no further copy's energy is listed between such a row and the next."]}, "run_times": ["a search for a fragment's layers with the learned potential PET-MAD (104 atoms): 1,302 s on 16 vCPUs (AMD EPYC).", "anneals by molecular dynamics, and relaxations with a learned potential, and not DFT, 9 runs (66 to 96 atoms): 109 to 136 s each on one shared H100.", "relaxations with a learned potential, and not DFT, 9 runs (66 to 96 atoms): 1 to 2 s each on one shared H100.", "rev-vdW-DF2 relaxation of a slab in our DFT code, 34 runs (64 to 96 atoms): 27 to 129 s each on 16 vCPUs (AMD EPYC).", "rev-vdW-DF2 single point on a slab in our DFT code, with a search for lower electronic states, 11 runs (64 to 96 atoms): 18 to 357 s each on 16 vCPUs (AMD EPYC).", "r²SCAN+rVV10 single point on a slab in our DFT code, with a search for lower electronic states, 10 runs (64 to 96 atoms): 101 to 149 s each on 16 vCPUs (AMD EPYC).", "optB88-vdW single point on a slab in our DFT code, with a search for lower electronic states, 10 runs (64 to 96 atoms): 35 to 62 s each on 16 vCPUs (AMD EPYC).", "RPBE single point on a slab in our DFT code, with a search for lower electronic states, 10 runs (64 to 96 atoms): 29 to 49 s each on 16 vCPUs (AMD EPYC).", "rev-vdW-DF2 force constants of an adsorbate by finite differences in our DFT code, 9 runs (66 to 96 atoms): 130 to 356 s each on 16 vCPUs (AMD EPYC, Intel Xeon)."]}